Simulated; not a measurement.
{"formula": "Ba2CrNpS6", "space_group": "C2/m", "property": "magnetic ground state among collinear orders", "method": {"name": "r²SCAN", "program": "dft", "known_error": "On compounds of Ce, Yb and the actinides in our tests, it told rightly whether a magnet has a net moment or is an antiferromagnet in 29 of 41, and gave moments to 30 of 43 that have no magnetic order."}, "notes": ["The moments are spins alone, and a site's is that within a sphere whose radius is about 0.4 of its atom's shortest bond.", "A label such as S1 counts that element's sites, in the structure's order.", "The values with spin–orbit coupling rest on a further run, with no atom moved and the spins started along c. All the others leave it out. A small change in an actinide's spin doesn't show that the coupling matters little.", "A partly filled 5f shell has several states in r²SCAN, and a calculation can end in one that is up to 0.1 eV per atom above the lowest, with another gap and another ranking of the magnetic orders.", "The moments on neptunium are the spins alone, without the orbital moment, which opposes the spin and is usually as large or larger. The real moments on neptunium, and their order, may be quite different, or they may vanish.", "r²SCAN puts the filled 5f levels of neptunium too high and the empty ones too low, so the real gap may be much wider than r²SCAN's.", "The ground state's two gaps alone don't show whether spin–orbit coupling has inverted the bands.", "With spin–orbit coupling a gap in r²SCAN is usually too narrow, unless the bands are inverted, so it needn't be nearer the real one than the gap without."], "values": {"magnetic_order": "antiferromagnetic", "kind_of_order_is_decided_in_this_method": true, "net_moment_μB_per_formula_unit": 0.0, "site_moments_μB": {"Cr": [2.67, -2.67], "Np": [2.32, -2.32], "S1": [0.05, -0.05], "S2": [0.06, -0.06]}, "with_spin_orbit": {"sizes_of_spin_moments_μB": {"Cr": 2.69, "Np": 2.09}}, "without_it_on_the_same_k_points": {"sizes_of_spin_moments_μB": {"Cr": 2.67, "Np": 2.32}}, "list_of_orders": null}, "structure": {"cell": {"a": 12.062, "b": 6.944, "c": 7.096, "beta": 125.63}, "sites": [["Ba", "4i", 0.2528, 0, 0.7563], ["Cr", "2a", 0, 0, 0], ["Np", "2d", 0, 0.5, 0.5], ["S", "4i", 0.2425, 0, 0.2998], ["S", "8j", 0.0323, 0.2412, 0.7929]], "relaxed_in": "r²SCAN", "starting_structure": "a calculated one from the Alexandria database"}, "ground_state": {"method": "r²SCAN", "program": "dft", "energy_above_hull_meV_per_atom": 61}, "notes_on_the_results": {"notes": ["Spins are opposed in all of the Cr–Np pairs at 4.90 Å and in none at 4.96 Å. The spins form alternating (100) layers, 4.9 Å apart. The pairs that S bridges at over 140° are Cr–S–Np at 4.90 Å (161°), all opposed; and Cr–S–Np at 4.96 Å (165°), all parallel.", "This is the lowest state found from ten collinear starts. With the two compared states relaxed and with the full k-points, this state lies 8.3 meV per Cr or Np atom below parallel spins.", "The runs that ranked the magnetic orders may have filled the f orbitals differently, so the energies of the first, rougher runs aren't listed.", "A run with spin–orbit coupling can settle in several states, so it was started both afresh and from the saved density of a run without the coupling. The two ended under 1 meV per Np atom apart, which is too close to rank. The values with the coupling are those of the fresh start, and the start from the density had a gap of 0.28 eV. These starts can't rule out a still lower state. Each run that read the density was on the DFT code, and its time includes a repeat of the run that saved it."]}}